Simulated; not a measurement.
{"formula": "AcMn2PaO8", "space_group": "I-4", "property": "magnetic ground state among collinear orders", "method": {"name": "r²SCAN+U (U = 1.7 eV on Mn)", "program": "dft", "known_error": "On oxides and halides with a U in our tests, it told rightly whether a magnet has a net moment or is an antiferromagnet in 158 of 184, missed measured ordered moments by 0.3 μB on average, and gave an order to 10 of 11 that really have none."}, "notes": ["The moments are spins alone, and a site's is that within a sphere whose radius is about 0.4 of its atom's shortest bond.", "A label such as Mn1 counts that element's sites, in the structure's order.", "The values with spin–orbit coupling rest on a further run, with no atom moved and the spins started along c. All the others leave it out.", "Few compounds of Pa have been made, so a missing competing phase is likelier than usual.", "In our tests on oxides, the gap in r²SCAN with a U missed measured ones by 0.5 eV on average, and was about as often too wide as too narrow.", "With spin–orbit coupling a gap in r²SCAN+U is usually too narrow, so it needn't be nearer the real one than the gap without."], "caution": "Some of these results are doubtful; see the notes after them.", "structure": {"cell": {"a": 5.223, "c": 11.815}, "sites": [["Mn", "2a", 0, 0, 0], ["Mn", "2c", 0, 0.5, 0.25], ["Ac", "2b", 0, 0, 0.5], ["Pa", "2d", 0, 0.5, 0.75], ["O", "8g", 0.1305, 0.2427, 0.9238], ["O", "8g", 0.1762, 0.7873, 0.3101]], "relaxed_in": "r²SCAN+U (U = 1.7 eV on Mn)", "starting_structure": "a calculated one from the Alexandria database"}, "values": {"magnetic_order": "antiferromagnetic", "kind_of_order_is_decided_in_this_method": true, "net_moment_μB_per_formula_unit": 0.0, "site_moments_μB": {"Mn1": [1.57, -1.57], "Mn2": [3.25, -3.25]}, "with_spin_orbit": {"sizes_of_spin_moments_μB": {"Mn": {"from": 1.58, "to": 3.25}}}, "without_it_on_the_same_k_points": {"sizes_of_spin_moments_μB": {"Mn": {"from": 1.57, "to": 3.25}}}, "list_of_orders": [{"order": "the ground state's order (spins opposed in half of the Mn1–Mn2 pairs at 3.94 Å, all of the Mn1–Mn1 pairs at 5.22 Å and all of the Mn2–Mn2 pairs at 5.22 Å)", "energy_meV_per_magnetic_atom": -1.7}, {"order": "spins opposed in half of the Mn1–Mn2 pairs at 3.94 Å, none of the Mn1–Mn1 pairs at 5.22 Å and all of the Mn2–Mn2 pairs at 5.22 Å", "energy_meV_per_magnetic_atom": -0.7}, {"order": "spins opposed in 3/4 of the Mn1–Mn2 pairs at 3.94 Å, half of the Mn1–Mn1 pairs at 5.22 Å and half of the Mn2–Mn2 pairs at 5.22 Å", "energy_meV_per_magnetic_atom": -0.7}, {"order": "spins opposed in all of the Mn1–Mn2 pairs at 3.94 Å, none of the Mn1–Mn1 pairs at 5.22 Å and none of the Mn2–Mn2 pairs at 5.22 Å", "energy_meV_per_magnetic_atom": -0.2}, {"order": "parallel spins", "energy_meV_per_magnetic_atom": 0}]}, "ground_state": {"method": "r²SCAN+U", "program": "dft", "energy_above_hull_meV_per_atom": 203}, "notes_on_the_results": {"notes": ["By their coarse meshes of k-points, the list's energies can be several meV off.", "Spins are opposed in half of the Mn1–Mn2 pairs at 3.94 Å and in all of the Mn1–Mn1 pairs at 5.22 Å. The spins form (110) layers 1.8 Å apart, two up and two down.", "This is the lowest state found from seven collinear starts. The list's distances and energies, per Mn, are from rougher runs with fewer k-points, on the structure relaxed from parallel spins. With the full k-points, and relaxed only where that promised a gain, this state lies 1.7 meV per Mn below parallel spins. Relaxing this order promised next to no gain, so its structure is the one to which the parallel start relaxed. The list leaves out further states, from −0.1 up.", "The electrons with a U may settle in several states, and this is the lowest that a search found in this cell."]}}